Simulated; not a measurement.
{"formula": "C13H12S2", "space_group": "P2_12_12", "property": "effective masses", "method": {"name": "r²SCAN+rVV10 without spin–orbit coupling or phonons, as the bare bands' conductivity masses, averaged over each edge's carriers at 300 K", "program": "The DFT code and BoltzTraP2 26.3.1"}, "notes": ["A carrier's mass is the harmonic mean over directions.", "The distance to the next band is the least at one k-point, among the states within 0.1 eV of the edge.", "Coordinates of k are in the reciprocal axes of the conventional cell.", "The remaining notes are on the crystal's structure and ground state.", "In a crystal of molecules, the gap in r²SCAN+rVV10 was typically 35 to 45% narrower than by G₀W₀ in our tests."], "structure": {"cell": {"a": 10.127, "b": 12.029, "c": 4.377}, "sites": [["C", "2a", 0, 0, 0.2335], ["C", "4c", 0.0086, 0.3356, 0.805], ["C", "4c", 0.0161, 0.2301, 0.9348], ["C", "4c", 0.1043, 0.3719, 0.601], ["C", "4c", 0.1213, 0.1602, 0.8614], ["C", "4c", 0.2092, 0.302, 0.5273], ["C", "4c", 0.218, 0.1971, 0.6561], ["H", "4c", 0.0228, 0.9299, 0.3826], ["H", "4c", 0.0595, 0.7952, 0.095], ["H", "4c", 0.0734, 0.6107, 0.8665], ["H", "4c", 0.0983, 0.4536, 0.4977], ["H", "4c", 0.2003, 0.643, 0.4033], ["H", "4c", 0.2164, 0.8291, 0.6346], ["S", "4c", 0.1481, 0.0271, 0.0169]], "relaxed_in": "r²SCAN+rVV10", "starting_structure": "a measured one from the Crystallography Open Database"}, "values": {"electron_mass_mₑ": 4.5, "electron_masses_by_direction_mₑ": {"along b": 3.3, "along a": 4.1, "along c": 8.4}, "electron_density_of_states_mass_mₑ": 6.0, "effective_density_of_conduction_states_at_300_K_per_cm3": 3.7e+20, "conduction_bottom_at": "near k = (0, 0, 0.21)", "distance_to_the_next_conduction_band_eV": 0.0, "hole_mass_mₑ": 4.2, "hole_masses_by_direction_mₑ": {"along b": 2.2, "along a": 5.9, "along c": 11}, "hole_density_of_states_mass_mₑ": 6.1, "effective_density_of_valence_states_at_300_K_per_cm3": 3.8e+20, "valence_top_at": "zone-boundary point k = (0, 0, 0.5)", "distance_to_the_next_valence_band_eV": 0.0}, "ground_state": {"method": "r²SCAN+rVV10", "program": "dft", "energy_above_hull_meV_per_atom": 150, "magnetic_order": "none"}, "notes_on_the_results": {"notes": ["The remaining notes are on the crystal's structure and ground state.", "Its volume ends 6% smaller than in the measured structure from which it began. The calculation leaves out thermal and zero-point expansion."], "on_the_method": {"known_error": "We have no test on crystals of molecules or on bands as narrow as its electrons' and holes', whose masses depend strongly on the functional, and whose real carriers often hop as small polarons."}}, "run_times": {"this_property": ["r²SCAN+rVV10 single point with band energies, 7 runs (54 atoms, 20 k-points): from 13 s (bands at 1 k-point) to 73 s (bands at 244 k-points) on 16 vCPUs, summing to 5.1 min.", "BoltzTraP2, band interpolation and Boltzmann transport (54 atoms, 12 bands, 518 irreducible k-points): 10 s on 4 vCPUs (AMD EPYC).", "Together these used 83 vCPU-minutes."]}}